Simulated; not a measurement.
{"formula": "NbPtGa", "space_group": "F-43m", "property": "piezoelectric response", "method": {"name": "r²SCAN, from the Berry phases and stresses of strained cells, the Born charges and the vibrations at Γ, at 0 K", "program": "dft", "known_error": "In our tests of r²SCAN on three crystals like wurtzite, d₃₃ was 2 to 20% from the measured one, and a soft crystal's coefficients, or those whose electrons' and atoms' parts largely cancel, can be much further off."}, "notes": ["The coefficients are the independent ones of one domain, in Voigt's notation, with x along a and y in the plane of a and b. e is for a held strain, and d for a free crystal. Both change sign in the inverted crystal.", "The values leave out spin–orbit coupling.", "The remaining notes are on the crystal's structure and ground state.", "In an intermetallic compound, boride, carbide or silicide of a transition metal, the gap in r²SCAN can be too wide as well as too narrow.", "With spin–orbit coupling a gap in r²SCAN is usually too narrow, so it needn't be nearer the real one than the gap without."], "caution": "Some of these results are doubtful; see the notes after them.", "structure": {"cell": {"a": 6.027}, "sites": [["Nb", "4a", 0, 0, 0], ["Pt", "4c", 0.25, 0.25, 0.25], ["Ga", "4b", 0.5, 0.5, 0.5]], "relaxed_in": "r²SCAN", "starting_structure": "a calculated one from the Alexandria database"}, "values": {"largest_longitudinal_e_C_per_m2": 0.2, "largest_longitudinal_d_pC_per_N": 1.1, "largest_shear_d_pC_per_N": 1.9, "size_of_hydrostatic_d_pC_per_N": 0.0, "largest_longitudinal_g_mV_m_per_N": 4.1, "largest_thickness_coupling_k2_percent": 0.1, "largest_shear_thickness_coupling_k2_percent": 0.1, "largest_clamped_film_e31f_C_per_m2": 0.18, "largest_harvesting_figure_GPa": 0.13, "e_C_per_m2": {"e14": 0.18}, "d_pC_per_N": {"d14": 1.9}, "elastic_constants_GPa": {"C11": 251, "C12": 148, "C44": 95.2}}, "ground_state": {"method": "r²SCAN", "program": "dft", "energy_above_hull_meV_per_atom": 0, "magnetic_order": "none"}, "notes_on_the_results": {"notes": ["The longitudinal e is largest in size along [111], at +0.20 C/m². Of that, −0.50 comes from the electrons with the atoms held, and +0.70 from the atoms' shifts, to which the vibration at 213 cm⁻¹ (65% Nb and 35% Pt, by kinetic energy) gives +0.87.", "A plate's most nearly longitudinal thickness vibration has a coupling k² of up to 0.1%, with the plate's normal along [111]. Along it, the static permittivity with the cell held is 29.2, and the stiffness against stretching is 309 GPa. A shear thickness vibration's k² is up to 0.1%, with the normal along [110]. Its motion is along (x, y, z) = (0.00, 0.00, 1.00), with an e of 0.18 C/m² in size and a stiffness at zero field of 95.2 GPa. The static permittivity along that normal is 29.2.", "In a film that its substrate holds in the plane, the transverse coefficient e₃₁,f, which is the charge on its faces for a stretch in the plane, is up to 0.18 C/m² in size, with the film's normal along (x, y, z) = (0.55, 0.55, 0.63). With that normal, e₃₁,f is −0.18 C/m² for a stretch along (x, y, z) = (0.71, −0.71, 0.00), against −0.17 for one across that. Of the −0.18, +0.44 comes from the electrons with the atoms held, and −0.62 from the atoms' shifts, to which the vibration at 213 cm⁻¹ (65% Nb and 35% Pt, by kinetic energy) gives −0.78. The harvesting figure e₃₁,f²/ε is up to 0.13 GPa, with the normal along (x, y, z) = (0.55, 0.55, 0.63), where the film's relative permittivity is 29.2.", "In size, the largest longitudinal d is 1.1 pC/N, along [111]. The largest voltage coefficient g of a plate with electrodes on its faces, which is d over the free crystal's permittivity, both along its normal, is 4.1 mV m/N, along [111]. The largest shear coefficient of any cut is 1.9 pC/N in size, with the field along [001], and the shear in the plane normal to the field. The crystal isn't polar, so an equal pressure on all sides gives no polarisation.", "The electrons' and the atoms' parts largely cancel, so e and the figures that follow from it are rough."]}, "run_times": {"this_property": ["r²SCAN DFPT Γ-point phonons, permittivity and Born charges with their ground state (3 atoms, 9×9×9 k-mesh, 11×11×11 k-mesh for the density and further k-points of its own for the field's response): 37 s on 4 vCPUs (AMD EPYC).", "r²SCAN single point with Berry-phase polarisation, 3 runs (3 atoms, 11×11×11 k-mesh): 7 to 15 s each on 4 vCPUs (AMD EPYC), summing to 35 s.", "Together these used 4.8 vCPU-minutes."]}}